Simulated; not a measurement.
{"material": "amorphous SiO₂/largely crystalline HfO₂ with an oxide layer of 75% Dy and 25% Ta", "family": "dipole layers between amorphous silica and largely crystalline hafnia", "design": {"dopant": "Dy", "codopant": "Ta", "share": 25}, "added_cations_1e14_per_cm2": {"Dy": 5.44, "Ta": 1.81}, "method": "Learned potentials made this structure. NEP89 quenched the two films, and PET-MAD relaxed them, and then, with every mass set to 25 u, melted the middle of the stack at 5000 K, held it at 3200 K for 4.5 ps, cooled it to 1400 K in 9 ps and then to 100 K, and relaxed it. r²SCAN in our DFT code at 500 eV (PAW, Γ point, dipole correction) then relaxed it for up to 12 steps, towards 0.12 eV/Å. Atoms tagged 0 stayed where the potentials put them, and those tagged 2 moved as one body. The undoped stacks' and crystalline oxides' values were calculated beforehand in our DFT code, with the same PAW files. A threshold shift is the vacuum step of a blank, which is the same stack with a layer of HfO₂, less this stack's. The learned potential is poor for open 4f shells, so it melted Y in place of Dy, and only the DFT relaxation tells the two apart. There Dy is trivalent, with its 4f electrons held in the core, so their levels are left out of the gap.", "check_against_measurements": "This method missed its check: for six elements, differences between mean shifts were 0.32 V off, where 0.25 was allowed and predicting no change gives 0.44. That supports a large change's direction, and not its size. The other quantities are unchecked. Measured with Dy alone, in other stacks: about −0.25 V from a 1 nm cap, of which an unknown share reached the interface (Van Elshocht et al., Journal of Vacuum Science and Technology B 27, 209, 2009).", "limits": "There is no silicon channel, gate metal or fixed charge, and the layer was put at the interface by hand. The potentials have no explicit long-range electrostatics. PET-MAD's energies favour large dipoles more than r²SCAN's do, so it probably exaggerates differences between layers. The slab's free faces can set its gap. The melt's height is fixed by an assumed volume for each oxide, which the added thickness mostly repeats.", "note": "This is one small glass. Its step scatters from glass to glass by 0.6 to 1.2 V, depending on the layer, so only the mean of many is a prediction. A state's shares are as our DFT code divides it among the atoms, and another division would give other shares.", "caution": "Some of these results are doubtful; see the notes after them.", "zero_of_the_shifts": "The blank only adds HfO₂ to HfO₂, which should shift nothing, yet its vacuum step lies 0.26 ± 0.05 V from that of the stack with no layer, for an unknown cause. So the zero of these shifts is unsure by about that much, and those from the blank were mostly more negative than the measured ones.", "threshold_shift_of_all_cells_V": {"mean": -0.302, "standard_error": 0.072, "cells": 127, "mean_from_the_stack_with_no_layer": -0.039}, "r2SCAN": {"vacuum_step_hafnia_less_silica_eV": -1.438, "slab_gap_eV": 3.939, "highest_filled_state_shares": {"O": 0.95, "Si": 0.01, "Hf": 0.03, "Dy": 0.01, "Ta": 0.0}, "lowest_empty_state_shares": {"O": 0.35, "Si": 0.0, "Hf": 0.15, "Dy": 0.01, "Ta": 0.49}, "threshold_shift_V": -0.458, "largest_force_left_eV_per_angstrom": 0.107, "dopants": {"Dy": {"effective_coordination_number": 5.07, "oxygen_bond_angstrom": 2.25, "share_of_its_oxygens_on_Si": 0.54, "share_of_its_oxygens_on_Hf": 0.5}, "Ta": {"effective_coordination_number": 5.72, "oxygen_bond_angstrom": 1.979, "share_of_its_oxygens_on_Si": 0.08, "share_of_its_oxygens_on_Hf": 0.83}}, "Si_O_Si_bridges": 40, "oxygens_on_one_Si": 16, "O_O_bonds": 0}, "structure_from_the_learned_potentials": {"cell_angstrom": [10.5, 10.5, 29.0], "elements": "O O O O Si Si O Si Si Si Si O O Si O O O O Si O O O Si O O O Si Si O Si Si Si Si O O O O Si O O O Si O Si O O O O Si O O O O O O Si Si O Si O O O O O Si O O O O Si O O Hf O O O O O O O O O O O O O O Hf O Hf O Hf O O Hf O O O O O Hf Hf O Hf O O O O O Hf O Hf Hf Hf O Hf O Hf O Hf O O O O O O Hf Hf Hf O Hf O O O Hf Hf Hf O O O O Hf Hf O O Dy O O O O Dy Dy O O O Ta O Dy Ta Dy Dy O O O O O", "tags": "1110011010111111010010010010010001010111011110111000001101001110101001011121111211222112221122121211212122222221122212121212111222121121211211121111111111111111111111", "positions_angstrom": [[1.457, 4.575, 11.052], [1.07, 0.467, 14.52], [2.295, 3.436, 13.487], [1.158, 9.436, 7.105], [10.282, 9.322, 7.911], [1.581, 7.081, 13.989], [3.011, 2.506, 11.232], [3.871, 9.848, 6.419], [2.644, 3.883, 11.981], [7.702, 5.45, 6.37], [3.806, 0.209, 9.327], [4.106, 7.062, 10.558], [2.01, 7.146, 12.323], [0.172, 4.153, 16.292], [0.664, 8.03, 18.141], [2.279, 8.305, 14.73], [6.388, 6.367, 6.171], [0.688, 1.376, 11.908], [8.786, 3.986, 8.764], [4.925, 8.612, 6.249], [10.248, 4.664, 8.975], [4.45, 1.598, 8.74], [5.206, 7.167, 6.932], [5.927, 1.409, 12.375], [5.641, 7.363, 8.497], [8.546, 9.056, 5.331], [5.721, 8.195, 13.772], [4.771, 2.083, 7.227], [7.656, 3.997, 5.636], [1.191, 4.188, 9.474], [1.164, 9.407, 5.493], [3.706, 4.853, 7.827], [9.131, 0.048, 5.734], [4.799, 4.948, 9.035], [3.899, 6.18, 6.892], [8.148, 3.888, 10.246], [9.299, 10.493, 7.364], [7.806, 5.138, 11.283], [10.479, 7.02, 14.228], [4.543, 7.213, 13.184], [9.624, 7.906, 7.45], [0.07, 0.494, 13.164], [4.79, 10.234, 10.52], [5.095, 0.065, 12.11], [6.021, 9.336, 12.663], [0.422, 7.996, 5.085], [2.338, 0.309, 10.033], [6.549, 5.992, 10.69], [5.319, 6.339, 9.714], [3.931, 3.467, 6.995], [6.352, 2.299, 7.095], [4.395, 0.877, 6.184], [0.125, 0.099, 5.027], [2.744, 9.601, 5.234], [9.248, 1.201, 13.836], [1.733, 1.628, 10.696], [9.46, 7.758, 5.815], [10.332, 9.507, 12.623], [7.792, 2.586, 6.441], [8.871, 6.288, 5.595], [8.98, 6.206, 11.667], [3.708, 0.004, 12.991], [8.76, 9.608, 16.396], [8.246, 1.367, 5.452], [2.738, 4.247, 14.832], [8.867, 2.793, 7.653], [1.142, 2.556, 9.474], [2.251, 5.004, 8.526], [7.91, 5.144, 7.976], [3.615, 6.636, 12.035], [3.472, 9.816, 8.007], [10.413, 9.134, 9.508], [1.836, 6.216, 18.44], [8.418, 7.727, 18.373], [1.496, 9.546, 23.97], [8.479, 1.049, 18.228], [3.143, 7.956, 18.644], [5.79, 1.263, 17.993], [8.478, 6.053, 20.286], [6.739, 6.047, 23.972], [3.143, 9.655, 20.35], [3.195, 2.595, 20.316], [1.811, 7.795, 22.153], [9.554, 9.55, 23.92], [9.55, 6.055, 23.927], [5.798, 6.005, 19.734], [8.486, 2.489, 20.381], [5.591, 0.798, 23.541], [4.341, 4.305, 21.96], [8.183, 6.051, 22.451], [3.054, 0.771, 18.54], [4.753, 7.729, 19.863], [4.341, 0.798, 21.955], [7.067, 4.3, 22.157], [3.986, 7.862, 16.645], [7.066, 0.799, 22.156], [3.28, 5.93, 20.138], [4.297, 6.058, 23.918], [5.649, 9.593, 19.792], [3.724, 3.282, 17.97], [5.595, 4.299, 23.544], [4.593, 0.878, 19.853], [7.065, 7.799, 22.159], [4.52, 4.223, 19.705], [1.814, 0.798, 22.153], [9.593, 0.799, 21.966], [9.553, 2.549, 23.922], [6.74, 9.549, 23.973], [1.812, 4.302, 22.147], [2.929, 9.547, 22.437], [4.298, 9.55, 23.91], [7.272, 2.632, 18.767], [1.802, 2.435, 18.463], [0.348, 0.797, 23.548], [9.592, 4.302, 21.968], [5.591, 7.798, 23.545], [5.782, 2.614, 20.165], [0.349, 4.298, 23.548], [9.662, 4.1, 15.05], [0.346, 7.796, 23.551], [0.652, 0.518, 18.055], [1.495, 6.044, 23.971], [7.032, 7.373, 14.093], [1.496, 2.551, 23.964], [4.932, 8.867, 15.085], [8.456, 9.604, 20.238], [9.768, 0.754, 19.847], [2.932, 6.049, 22.439], [8.181, 9.549, 22.449], [4.298, 2.55, 23.909], [10.042, 4.356, 19.942], [6.74, 2.549, 23.968], [4.269, 3.969, 15.268], [0.469, 2.384, 20.017], [8.183, 2.549, 22.447], [7.372, 5.894, 18.286], [2.93, 2.55, 22.435], [6.054, 4.124, 17.965], [8.581, 4.261, 18.505], [9.594, 7.796, 21.967], [8.035, 6.151, 16.38], [9.744, 7.841, 19.901], [2.982, 10.261, 14.804], [4.34, 7.798, 21.957], [0.304, 5.642, 16.987], [7.36, 2.334, 13.562], [5.648, 7.811, 17.802], [3.198, 6.116, 16.946], [2.763, 9.49, 16.818], [0.459, 6.233, 20.058], [8.493, 5.804, 14.146], [7.21, 9.631, 18.111], [2.365, 5.764, 14.454], [7.498, 4.375, 12.709], [1.748, 3.701, 15.977], [4.975, 2.636, 16.5], [0.54, 9.575, 20.103], [9.788, 0.954, 16.193], [1.982, 9.627, 18.742], [10.4, 7.951, 11.26], [9.671, 7.646, 16.461], [3.937, 1.301, 15.752], [10.463, 2.843, 17.264], [3.779, 5.019, 12.075], [6.658, 2.476, 15.639], [1.408, 4.331, 18.931]]}, "structure_after_r2SCAN": {"cell_angstrom": [10.5, 10.5, 29.0], "elements": "O O O O Si Si O Si Si Si Si O O Si O O O O Si O O O Si O O O Si Si O Si Si Si Si O O O O Si O O O Si O Si O O O O Si O O O O O O Si Si O Si O O O O O Si O O O O Si O O Hf O O O O O O O O O O O O O O Hf O Hf O Hf O O Hf O O O O O Hf Hf O Hf O O O O O Hf O Hf Hf Hf O Hf O Hf O Hf O O O O O O Hf Hf Hf O Hf O O O Hf Hf Hf O O O O Hf Hf O O Dy O O O O Dy Dy O O O Ta O Dy Ta Dy Dy O O O O O", "tags": "1110011010111111010010010010010001010111011110111000001101001110101001011121111211222112221122121211212122222221122212121212111222121121211211121111111111111111111111", "positions_angstrom": [[1.401, 4.596, 11.025], [1.241, 0.778, 14.374], [2.251, 3.641, 13.486], [1.158, 9.436, 7.105], [10.282, 9.322, 7.911], [1.626, 7.271, 13.863], [3.053, 2.602, 11.247], [3.871, 9.848, 6.419], [2.612, 3.979, 11.952], [7.702, 5.45, 6.37], [3.855, 0.193, 9.301], [4.046, 7.08, 10.411], [2.008, 7.266, 12.207], [0.451, 4.599, 16.374], [1.108, 8.551, 17.93], [2.111, 8.612, 14.563], [6.388, 6.367, 6.171], [0.715, 1.501, 11.791], [8.786, 3.986, 8.764], [4.925, 8.612, 6.249], [10.25, 4.642, 8.935], [4.45, 1.598, 8.74], [5.206, 7.167, 6.932], [6.059, 1.448, 12.118], [5.641, 7.363, 8.497], [8.546, 9.056, 5.331], [5.792, 8.25, 13.541], [4.771, 2.083, 7.227], [7.656, 3.997, 5.636], [1.19, 4.197, 9.443], [1.164, 9.407, 5.493], [3.706, 4.853, 7.827], [9.131, 0.048, 5.734], [4.818, 4.929, 9.016], [3.899, 6.18, 6.892], [8.161, 3.946, 10.259], [9.299, 10.493, 7.364], [7.836, 5.244, 11.26], [10.521, 7.138, 14.025], [4.514, 7.403, 12.989], [9.624, 7.906, 7.45], [0.148, 0.695, 13.101], [4.925, 10.161, 10.374], [5.262, 0.078, 11.921], [6.224, 9.366, 12.458], [0.422, 7.996, 5.085], [2.44, 0.334, 10.088], [6.504, 6.011, 10.712], [5.312, 6.331, 9.686], [3.931, 3.467, 6.995], [6.352, 2.299, 7.095], [4.395, 0.877, 6.184], [0.125, 0.099, 5.027], [2.744, 9.601, 5.234], [9.394, 1.52, 13.745], [1.827, 1.692, 10.644], [9.46, 7.758, 5.815], [10.327, 9.694, 12.658], [7.792, 2.586, 6.441], [8.871, 6.288, 5.595], [8.989, 6.347, 11.542], [3.872, 0.056, 12.789], [9.19, 10.187, 16.176], [8.246, 1.367, 5.452], [2.87, 4.486, 14.74], [8.867, 2.793, 7.653], [1.255, 2.572, 9.391], [2.251, 5.004, 8.526], [7.91, 5.144, 7.976], [3.583, 6.737, 11.902], [3.472, 9.816, 8.007], [10.417, 9.202, 9.508], [2.262, 6.747, 18.294], [8.907, 8.326, 18.104], [1.947, 10.118, 23.727], [8.864, 1.626, 17.988], [3.593, 8.474, 18.479], [6.188, 1.785, 17.748], [8.81, 6.777, 20.082], [7.19, 6.62, 23.73], [3.574, 10.231, 20.104], [3.661, 3.104, 20.056], [2.262, 8.367, 21.91], [10.005, 10.123, 23.677], [10.001, 6.627, 23.684], [6.194, 6.574, 19.648], [8.969, 3.066, 20.109], [6.042, 1.37, 23.298], [4.792, 4.877, 21.717], [8.634, 6.623, 22.208], [3.53, 1.249, 18.222], [5.198, 8.3, 19.702], [4.792, 1.37, 21.712], [7.518, 4.872, 21.914], [4.488, 8.242, 16.56], [7.517, 1.371, 21.914], [3.695, 6.5, 19.956], [4.748, 6.63, 23.675], [6.091, 10.156, 19.566], [4.216, 3.717, 17.711], [6.046, 4.871, 23.302], [5.027, 1.423, 19.606], [7.516, 8.372, 21.916], [4.965, 4.795, 19.461], [2.265, 1.37, 21.91], [10.044, 1.371, 21.724], [10.004, 3.121, 23.679], [7.191, 10.122, 23.73], [2.262, 4.874, 21.904], [3.38, 10.119, 22.194], [4.749, 10.122, 23.667], [7.673, 3.254, 18.529], [2.298, 2.949, 18.287], [0.799, 1.369, 23.305], [10.043, 4.874, 21.725], [6.042, 8.371, 23.302], [6.23, 3.167, 19.927], [0.8, 4.87, 23.305], [9.89, 4.266, 15.223], [0.797, 8.368, 23.308], [1.099, 1.079, 17.792], [1.946, 6.616, 23.728], [6.991, 7.319, 13.948], [1.947, 3.123, 23.721], [5.057, 9.053, 14.805], [8.906, 10.187, 19.978], [10.218, 1.328, 19.595], [3.382, 6.621, 22.196], [8.632, 10.122, 22.206], [4.749, 3.122, 23.666], [10.538, 4.744, 19.669], [7.191, 3.121, 23.726], [4.421, 4.203, 15.02], [1.011, 2.86, 19.92], [8.634, 3.121, 22.204], [7.761, 6.534, 18.19], [3.381, 3.123, 22.192], [6.475, 4.803, 17.874], [8.949, 4.903, 18.377], [10.044, 8.368, 21.724], [8.441, 6.697, 16.237], [10.184, 8.376, 19.661], [3.112, 10.447, 14.59], [4.791, 8.37, 21.714], [0.7, 6.134, 16.849], [7.452, 2.434, 13.301], [6.16, 8.284, 17.664], [3.664, 6.534, 16.828], [3.153, 9.82, 16.572], [0.814, 6.702, 19.805], [8.613, 5.932, 14.2], [7.701, 10.187, 17.937], [2.449, 6.012, 14.429], [7.612, 4.51, 12.706], [1.988, 3.954, 16.011], [5.207, 2.848, 16.218], [0.983, 10.137, 19.854], [10.115, 1.602, 16.02], [2.405, 10.144, 18.494], [10.348, 8.095, 11.288], [10.089, 8.197, 16.187], [4.23, 1.511, 15.428], [10.758, 3.464, 17.541], [3.738, 5.126, 12.023], [6.88, 2.866, 15.356], [1.986, 4.846, 18.79]]}, "notes_on_the_results": {"known_limit": "Where our DFT code holds a lanthanide's 4f shell in the core, it uses pslibrary's PAW files with an added f projector. That projector was set by agreement with VASP, so a repeat in VASP isn't wholly independent. "}, "run_times": ["melt and quench of 2 cells with the learned potential PET-MAD, 64 runs (166 atoms): 2,088 to 6,981 s each on 4 vCPUs (AMD EPYC, Intel Xeon).", "r²SCAN relaxation in our DFT code, 127 runs (166 atoms): 126 to 1,321 s each on 16 vCPUs (AMD EPYC, Intel Xeon).", "HSE06 single point in our DFT code, 4 runs (166 atoms): 553 to 970 s each on 16 vCPUs (AMD EPYC, Intel Xeon)."]}